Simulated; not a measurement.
{"material": "P-4m2 Ga₂AsP(100) [zincblende (110)] on R3m KNO₃(11-20)", "family": "junctions of semiconductors and insulators", "design": {"substrate": "KNO3", "film": "Ga2AsP", "fit": 1}, "method": "One abrupt interface between two stoichiometric slabs in vacuum, at 0 K, with the film strained to the substrate. Indices are on the axes of each space group's standard setting. Each crystal was relaxed beforehand in r²SCAN+rVV10 in VASP. The learned potential PET-MAD ranked its faces and endings, and with D3 chose the arrangement, and but for magnetic metals and some other magnets set the film's thinning and inner displacements and each slab's far face, which DFT holds as they are. r²SCAN+rVV10 in our DFT code (PAW, 480 eV, dipole correction) relaxed up to 6 Å on each side of the interface, and the same atoms of each slab alone, for up to three pairs of endings. The values are those of the pair with the highest work of separation less the cost of its two cuts, which is the potential's less what the bare slabs gain in DFT. Band edges are those of the unstrained bulk crystals in HSE06, plus any spin–orbit shift from r²SCAN in VASP, lined up by the atoms' potentials in each slab's middle, and followed to the interface along any field there.", "check_against_measurements": {"summary": "The valence offsets were compared with published measurements on 103 pairs, whatever face was measured, and the conduction offsets on 40, many of them derived from measured gaps. They were 0.91 and 0.93 eV off (root mean square). Half of the valence offsets were within 0.38 eV, but 19 missed by over 1 eV, and the worst by 3.9 eV. Sorted afterwards, those with a face that is said to be made neutral by a partly filled plane, or with a warning of a field, did no better than predicting no change, and those with a gap of over 6 eV were about 1.2 eV off. The work and the dipole are unchecked. About a fifth of the library was added after this comparison: most of its magnets, ordered alloys and semimetals, every crystal of over 24 atoms, and those with Pr, Nd or a noble gas.", "properties": {"valence offset": {"bar": "missed, with a mean error in a change of 0.92 eV, against a bar of 0.35 and 1.76 for predicting no change", "least_change_taken_as_resolved": "0.95 eV"}, "conduction offset": {"bar": "missed, with a mean error in a change of 0.70 eV, against a bar of 0.35 and 1.42 for predicting no change", "least_change_taken_as_resolved": "0.95 eV"}}}, "warnings": ["Under this face, Ga₂AsP's ordered cell has planes with unlike shares of As and P, where a random alloy's are alike. So its bare levels and the values belong to this ordering and ending, and needn't be the alloy's.", "Ga₂AsP is a small ordered cell, which stands for a crystal whose mixed atoms are usually disordered. Its gap and band edges may differ from a random one's by a few tenths of an eV.", "Nothing tests how far the two crystals would react in time, or whether this interface could be grown. Other faces, endings or oxygen contents can give very different values."], "caution": "Some of these results are doubtful; see the notes after them.", "substrate": {"formula": "KNO3", "space_group": "R3m", "lattice_lengths_A": [5.436, 5.436, 8.236], "face": "(11-20)", "cells_in_the_ending": 1, "outer_planes_before_relaxing": "O, KNO at 1.1 Å, O at 2.2 Å, O at 2.7 Å", "on_the_relaxed_bare_face": "each element's outermost atom lies at a depth of 0.0 Å for O, 0.8 Å for K and 0.9 Å for N", "hse06_gap_eV": 5.05, "r2scan_rvv10_gap_without_spin_orbit_coupling_eV": 3.55, "spin_orbit_coupling_included": false, "bare_ionisation_energy_eV": 7.62, "bare_electron_affinity_eV": 2.57}, "film": {"formula": "Ga2AsP", "space_group": "P-4m2", "lattice_lengths_A": [3.912, 3.912, 5.561], "face": "(100)", "cells_in_the_ending": 1, "outer_planes_before_relaxing": "GaP, GaAs at 2.0 Å", "on_the_relaxed_bare_face": "each element's outermost atom lies at a depth of 0.0 Å for P, 0.6 Å for Ga and 2.2 Å for As", "note": "The lattice lengths are the unstrained crystal's, and the bare levels the strained film's.", "hse06_gap_eV": 1.76, "r2scan_rvv10_gap_without_spin_orbit_coupling_eV": 1.45, "spin_orbit_coupling_included": true, "bare_ionisation_energy_eV": 5.33, "bare_electron_affinity_eV": 3.57}, "fit": "5 cells of Ga₂AsP(100) on 4 of KNO₃(11-20), with [02-1] along [1-100], in 103.4 Å² and 260 atoms; the film is strained by −1.9% and −3.1% in the plane and +1.7% along its normal", "values": {"valence_offset_eV": 3.77, "conduction_offset_eV": 0.47, "work_of_separation_J_per_m2": 0.33, "shortest_distance_across_A": 2.15, "interface_dipole_eV": 1.47, "alignment": "staggered (type II), with the lower conduction edge in KNO₃ and the higher valence edge in Ga₂AsP"}, "standard_errors": {}, "definitions": {"valence_offset_eV": "The film's valence edge less the substrate's.", "conduction_offset_eV": "The film's conduction edge less the substrate's.", "work_of_separation_J_per_m2": "The energy to part the interface into two relaxed slabs, with the film still strained.", "shortest_distance_across_A": "The shortest distance between an atom of the substrate and one of the film.", "interface_dipole_eV": "How far joining raises the film's levels against the substrate's, from where a common vacuum level puts them."}, "search": ["the learned potential PET-MAD, with D3's dispersion, relaxed 32 placings of 2 pairs of endings, and has a work of separation of 0.37 J/m² for this one", "KNO₃ ends, before relaxing and in one cell of its face, in O, KNO at 1.1 Å, O at 2.2 Å, O at 2.7 Å", "Ga₂AsP ends, before relaxing and in one cell of its face, in GaP, GaAs at 2.0 Å", "Ga₂AsP's indices are on its ordered cell's axes, and its (100) is the (110) face of its parent zincblende"], "other_endings": ["in the same DFT with Ga₂AsP ending in GaAs, GaP at 2.0 Å, which ranks 0.07 J/m² behind: valence offset +3.67 eV, conduction offset +0.38 eV, dipole +1.37 eV and work of separation 0.27 J/m², with a bare ionisation energy of 5.32 eV for Ga₂AsP and Ga–O nearest across (its joined cell's furthest atom, of O, moved 1.85 Å; less sure, for a rearranged joined cell)"], "bonding": "shortest distance across 2.15 Å (Ga–O, the film's atom first); contacts within 1.17 times their covalent radii and 0.7 Å of both atoms' shortest: Ga–O 1.9 per nm² at 2.15–2.16 Å, P–K 3.9 per nm² at 3.12–3.46 Å, Ga–K 1.0 per nm² at 3.45 Å", "structure": {"cell_A": [[-7.087, 6.199, 0.0], [-9.592, -6.199, 0.0], [0.0, 0.0, 56.0]], "symbols": "O K N O O O K N O O O K N O O O K N O O O K N O O O K N O O O K N O O O K N O O O K N O O O K N O O O K N O O O K N O O O K N O O O K N O O O K N O O O K N O O O K N O O O K N O O O K N O O O K N O O O K N O O O K N O O O K N O O O K N O O O K N O O O K N O O O K N O O O K N O O Ga As Ga P Ga As Ga P Ga As Ga P Ga As Ga P Ga As Ga P Ga As Ga P Ga As Ga P Ga As Ga P Ga As Ga P Ga As Ga P Ga As Ga P Ga As Ga P Ga As Ga P Ga As Ga P Ga As Ga P Ga As Ga P Ga As Ga P Ga As Ga P Ga As Ga P Ga As Ga P Ga As Ga P Ga As Ga P Ga As Ga P Ga As Ga P Ga As Ga P Ga As Ga P Ga As Ga P Ga As Ga P Ga As Ga P Ga As Ga P", "substrate_atoms": 140, "positions_from_the_learned_potential_A": [[-9.23, 4.58, 6.81], [-0.05, 0.01, 7.67], [-9.25, 3.73, 7.73], [-8.55, 2.7, 7.66], [-9.95, 3.95, 8.76], [-10.56, 0.82, 9.32], [-7.77, 3.03, 10.4], [-10.09, 0.39, 10.4], [-0.79, -0.42, 10.39], [-10.55, 0.8, 11.49], [-9.92, 3.92, 12.06], [-7.15, 6.13, 13.15], [-9.45, 3.5, 13.15], [-8.49, 2.68, 13.15], [-9.92, 3.92, 14.25], [-10.54, 0.82, 14.78], [-7.77, 3.03, 15.87], [-10.08, 0.4, 15.87], [-0.78, -0.42, 15.87], [-10.54, 0.82, 16.96], [-9.92, 3.92, 17.5], [-7.15, 6.13, 18.59], [-9.45, 3.5, 18.59], [-8.49, 2.68, 18.59], [-9.92, 3.92, 19.68], [-10.56, 0.84, 20.17], [-7.76, 3.08, 21.33], [-10.01, 0.51, 21.23], [-0.85, -0.47, 21.47], [-10.28, 1.12, 22.3], [-10.22, 3.89, 23.56], [-0.16, -0.1, 24.28], [-9.67, 3.01, 24.23], [-8.48, 2.73, 24.09], [-10.38, 2.35, 25.1], [-14.65, -1.62, 6.81], [-12.56, 0.01, 7.67], [-5.08, 3.73, 7.73], [-4.38, 2.7, 7.66], [-5.78, 3.95, 8.76], [-6.39, 0.82, 9.32], [-3.6, 3.03, 10.4], [-5.92, 0.39, 10.4], [-13.3, -0.42, 10.39], [-6.38, 0.8, 11.49], [-5.75, 3.92, 12.06], [-12.57, -0.07, 13.15], [-5.28, 3.5, 13.15], [-4.32, 2.68, 13.15], [-5.75, 3.92, 14.25], [-6.37, 0.82, 14.78], [-3.6, 3.03, 15.87], [-5.91, 0.4, 15.87], [-13.29, -0.42, 15.87], [-6.37, 0.82, 16.96], [-5.75, 3.92, 17.5], [-12.57, -0.07, 18.59], [-5.28, 3.5, 18.59], [-4.32, 2.68, 18.59], [-5.75, 3.92, 19.68], [-6.34, 0.78, 20.3], [-13.15, -3.06, 21.34], [-5.76, 0.51, 21.36], [-13.23, -0.35, 21.58], [-6.08, 1.13, 22.42], [-5.82, 3.99, 23.3], [-12.14, 0.28, 24.09], [-5.21, 3.48, 24.24], [-4.11, 2.91, 24.08], [-5.73, 3.55, 25.42], [-10.48, -1.62, 6.81], [-8.39, 0.01, 7.67], [-10.5, -2.46, 7.73], [-9.81, -3.5, 7.66], [-11.2, -2.25, 8.76], [-2.22, 0.82, 9.32], [-9.02, -3.17, 10.4], [-1.75, 0.39, 10.4], [-9.13, -0.42, 10.39], [-2.21, 0.8, 11.49], [-11.17, -2.28, 12.06], [-8.4, -0.07, 13.15], [-10.7, -2.7, 13.15], [-9.75, -3.52, 13.15], [-11.17, -2.28, 14.25], [-2.2, 0.82, 14.78], [-9.03, -3.17, 15.87], [-1.74, 0.4, 15.87], [-9.12, -0.42, 15.87], [-2.2, 0.82, 16.96], [-11.17, -2.28, 17.5], [-8.4, -0.07, 18.59], [-10.7, -2.7, 18.59], [-9.75, -3.52, 18.59], [-11.17, -2.28, 19.68], [-2.13, 0.87, 20.34], [-9.06, -3.22, 21.31], [-1.69, 0.46, 21.43], [-9.14, -0.39, 21.25], [-2.04, 1.01, 22.5], [-10.67, -2.13, 23.48], [-8.18, 0.09, 23.83], [-10.08, -2.44, 24.53], [-9.62, -3.55, 24.74], [-9.94, -1.49, 25.4], [-6.31, -1.62, 6.81], [-4.22, 0.01, 7.67], [-6.33, -2.46, 7.73], [-5.64, -3.5, 7.66], [-7.03, -2.25, 8.76], [-14.73, 0.82, 9.32], [-11.94, 3.03, 10.4], [-14.26, 0.39, 10.4], [-4.96, -0.42, 10.39], [-14.72, 0.8, 11.49], [-7.0, -2.28, 12.06], [-4.23, -0.07, 13.15], [-6.53, -2.7, 13.15], [-5.58, -3.52, 13.15], [-7.0, -2.28, 14.25], [-14.71, 0.82, 14.78], [-11.94, 3.03, 15.87], [-14.25, 0.4, 15.87], [-4.95, -0.42, 15.87], [-14.71, 0.82, 16.96], [-7.0, -2.28, 17.5], [-4.23, -0.07, 18.59], [-6.53, -2.7, 18.59], [-5.58, -3.52, 18.59], [-7.0, -2.28, 19.68], [-14.7, 0.76, 20.43], [-4.87, -3.11, 21.21], [-14.28, 0.36, 21.53], [-4.84, -0.33, 21.4], [-14.85, 0.69, 22.59], [-7.18, -2.14, 22.77], [-4.04, 0.17, 24.07], [-6.33, -2.36, 23.68], [-5.8, -3.48, 23.75], [-6.03, -1.45, 24.48], [-10.88, -3.86, 48.43], [-4.93, -0.48, 49.19], [-3.79, -0.23, 47.02], [-2.94, 1.95, 46.85], [-11.28, -3.97, 44.87], [-5.08, -0.53, 44.94], [-3.78, -0.24, 42.92], [-2.95, 1.93, 42.92], [-11.3, -3.96, 40.93], [-5.12, -0.53, 40.93], [-3.78, -0.24, 38.94], [-2.95, 1.93, 38.94], [-11.3, -3.96, 36.96], [-5.12, -0.53, 36.96], [-3.78, -0.24, 34.97], [-2.95, 1.93, 34.97], [-11.3, -3.96, 32.98], [-5.12, -0.53, 32.98], [-3.76, -0.23, 31.02], [-2.95, 1.95, 31.0], [-11.35, -3.95, 28.96], [-5.17, -0.55, 29.1], [-3.46, -0.15, 27.51], [-2.81, 1.95, 26.87], [-5.62, -2.62, 48.43], [-9.27, -5.44, 49.19], [-8.13, -5.19, 47.02], [-7.28, -3.01, 46.85], [-6.02, -2.73, 44.87], [-9.42, -5.49, 44.94], [-8.12, -5.2, 42.92], [-7.29, -3.03, 42.92], [-6.05, -2.72, 40.93], [-9.46, -5.49, 40.93], [-8.12, -5.2, 38.94], [-7.29, -3.03, 38.94], [-6.05, -2.72, 36.96], [-9.46, -5.49, 36.96], [-8.12, -5.2, 34.97], [-7.29, -3.03, 34.97], [-6.05, -2.72, 32.98], [-9.46, -5.49, 32.98], [-8.1, -5.18, 31.02], [-7.26, -3.01, 31.0], [-6.04, -2.76, 28.96], [-9.5, -5.48, 29.08], [-14.88, 1.12, 27.47], [-7.09, -3.01, 26.9], [-7.46, 4.81, 48.43], [-11.1, 2.0, 49.19], [-9.96, 2.25, 47.02], [-9.11, 4.43, 46.85], [-7.85, 4.71, 44.87], [-11.25, 1.95, 44.94], [-9.96, 2.24, 42.92], [-9.12, 4.41, 42.92], [-7.88, 4.72, 40.93], [-11.29, 1.95, 40.93], [-9.96, 2.24, 38.94], [-9.12, 4.41, 38.94], [-7.88, 4.72, 36.96], [-11.29, 1.95, 36.96], [-9.96, 2.24, 34.97], [-9.12, 4.41, 34.97], [-7.88, 4.72, 32.98], [-11.29, 1.95, 32.98], [-9.97, 2.24, 30.95], [-9.11, 4.41, 31.01], [-7.87, 4.71, 29.01], [-11.23, 1.97, 28.9], [-9.6, 2.34, 27.07], [-8.92, 4.56, 26.92], [-11.8, -0.14, 48.43], [-5.85, 3.24, 49.19], [-4.71, 3.49, 47.02], [-13.45, -0.53, 46.85], [-12.19, -0.25, 44.87], [-6.0, 3.19, 44.94], [-4.7, 3.48, 42.92], [-13.46, -0.55, 42.92], [-12.22, -0.24, 40.93], [-6.03, 3.19, 40.93], [-4.7, 3.48, 38.94], [-13.46, -0.55, 38.94], [-12.22, -0.24, 36.96], [-6.03, 3.19, 36.96], [-4.7, 3.48, 34.97], [-13.46, -0.55, 34.97], [-12.22, -0.24, 32.98], [-6.03, 3.19, 32.98], [-4.7, 3.51, 30.97], [-13.43, -0.52, 30.98], [-12.19, -0.23, 28.95], [-6.03, 3.18, 28.99], [-4.53, 3.51, 27.11], [-13.36, -0.51, 26.93], [-6.54, 1.1, 48.43], [-10.18, -1.72, 49.19], [-9.04, -1.47, 47.02], [-8.2, 0.71, 46.85], [-6.94, 0.99, 44.87], [-10.34, -1.77, 44.94], [-9.04, -1.48, 42.92], [-8.2, 0.69, 42.92], [-6.96, 1.0, 40.93], [-10.37, -1.77, 40.93], [-9.04, -1.48, 38.94], [-8.2, 0.69, 38.94], [-6.96, 1.0, 36.96], [-10.37, -1.77, 36.96], [-9.04, -1.48, 34.97], [-8.2, 0.69, 34.97], [-6.96, 1.0, 32.98], [-10.37, -1.77, 32.98], [-9.04, -1.48, 30.97], [-8.21, 0.7, 31.02], [-7.0, 1.0, 29.01], [-10.37, -1.78, 28.97], [-8.81, -1.47, 27.14], [-7.97, 0.7, 26.95]], "relaxed_positions_A": [[-9.23, 4.58, 6.81], [-0.05, 0.01, 7.67], [-9.25, 3.73, 7.73], [-8.55, 2.7, 7.66], [-9.95, 3.95, 8.76], [-10.56, 0.82, 9.32], [-7.77, 3.03, 10.4], [-10.09, 0.39, 10.4], [-0.79, -0.42, 10.39], [-10.55, 0.8, 11.49], [-9.92, 3.92, 12.06], [-7.15, 6.13, 13.15], [-9.45, 3.5, 13.15], [-8.49, 2.68, 13.15], [-9.92, 3.92, 14.25], [-10.54, 0.82, 14.78], [-7.77, 3.03, 15.87], [-10.08, 0.4, 15.87], [-0.78, -0.42, 15.87], [-10.54, 0.82, 16.96], [-9.92, 3.92, 17.5], [-7.15, 6.13, 18.59], [-9.45, 3.5, 18.59], [-8.49, 2.68, 18.59], [-9.92, 3.92, 19.68], [-10.56, 0.85, 20.1], [-7.76, 3.11, 21.38], [-10.01, 0.51, 21.17], [-0.86, -0.46, 21.37], [-10.28, 1.14, 22.23], [-10.24, 3.9, 23.45], [-0.16, -0.14, 24.33], [-9.68, 3.02, 24.13], [-8.47, 2.78, 24.0], [-10.36, 2.33, 24.97], [-14.65, -1.62, 6.81], [-12.56, 0.01, 7.67], [-5.08, 3.73, 7.73], [-4.38, 2.7, 7.66], [-5.78, 3.95, 8.76], [-6.39, 0.82, 9.32], [-3.6, 3.03, 10.4], [-5.92, 0.39, 10.4], [-13.3, -0.42, 10.39], [-6.38, 0.8, 11.49], [-5.75, 3.92, 12.06], [-12.57, -0.07, 13.15], [-5.28, 3.5, 13.15], [-4.32, 2.68, 13.15], [-5.75, 3.92, 14.25], [-6.37, 0.82, 14.78], [-3.6, 3.03, 15.87], [-5.91, 0.4, 15.87], [-13.29, -0.42, 15.87], [-6.37, 0.82, 16.96], [-5.75, 3.92, 17.5], [-12.57, -0.07, 18.59], [-5.28, 3.5, 18.59], [-4.32, 2.68, 18.59], [-5.75, 3.92, 19.68], [-6.36, 0.78, 20.25], [-13.16, -3.03, 21.4], [-5.78, 0.51, 21.32], [-13.21, -0.29, 21.5], [-6.1, 1.12, 22.38], [-5.78, 4.03, 23.22], [-12.12, 0.31, 24.1], [-5.22, 3.49, 24.2], [-4.15, 2.87, 24.06], [-5.74, 3.61, 25.35], [-10.48, -1.62, 6.81], [-8.39, 0.01, 7.67], [-10.5, -2.46, 7.73], [-9.81, -3.5, 7.66], [-11.2, -2.25, 8.76], [-2.22, 0.82, 9.32], [-9.02, -3.17, 10.4], [-1.75, 0.39, 10.4], [-9.13, -0.42, 10.39], [-2.21, 0.8, 11.49], [-11.17, -2.28, 12.06], [-8.4, -0.07, 13.15], [-10.7, -2.7, 13.15], [-9.75, -3.52, 13.15], [-11.17, -2.28, 14.25], [-2.2, 0.82, 14.78], [-9.03, -3.17, 15.87], [-1.74, 0.4, 15.87], [-9.12, -0.42, 15.87], [-2.2, 0.82, 16.96], [-11.17, -2.28, 17.5], [-8.4, -0.07, 18.59], [-10.7, -2.7, 18.59], [-9.75, -3.52, 18.59], [-11.17, -2.28, 19.68], [-2.16, 0.89, 20.28], [-9.12, -3.26, 21.37], [-1.7, 0.46, 21.37], [-9.17, -0.41, 21.2], [-2.06, 0.99, 22.45], [-10.71, -2.08, 23.38], [-8.23, 0.11, 23.83], [-10.11, -2.41, 24.44], [-9.63, -3.53, 24.59], [-10.01, -1.5, 25.35], [-6.31, -1.62, 6.81], [-4.22, 0.01, 7.67], [-6.33, -2.46, 7.73], [-5.64, -3.5, 7.66], [-7.03, -2.25, 8.76], [-14.73, 0.82, 9.32], [-11.94, 3.03, 10.4], [-14.26, 0.39, 10.4], [-4.96, -0.42, 10.39], [-14.72, 0.8, 11.49], [-7.0, -2.28, 12.06], [-4.23, -0.07, 13.15], [-6.53, -2.7, 13.15], [-5.58, -3.52, 13.15], [-7.0, -2.28, 14.25], [-14.71, 0.82, 14.78], [-11.94, 3.03, 15.87], [-14.25, 0.4, 15.87], [-4.95, -0.42, 15.87], [-14.71, 0.82, 16.96], [-7.0, -2.28, 17.5], [-4.23, -0.07, 18.59], [-6.53, -2.7, 18.59], [-5.58, -3.52, 18.59], [-7.0, -2.28, 19.68], [-14.7, 0.78, 20.34], [-4.87, -3.1, 21.23], [-14.28, 0.38, 21.46], [-4.84, -0.33, 21.34], [-14.88, 0.66, 22.5], [-7.21, -2.07, 22.68], [-4.07, 0.17, 24.11], [-6.38, -2.35, 23.6], [-5.92, -3.5, 23.66], [-6.05, -1.46, 24.4], [-10.9, -3.89, 48.41], [-4.95, -0.51, 49.17], [-3.81, -0.26, 46.99], [-2.96, 1.92, 46.82], [-11.3, -3.99, 44.85], [-5.1, -0.56, 44.92], [-3.8, -0.27, 42.9], [-2.97, 1.91, 42.9], [-11.32, -3.99, 40.91], [-5.14, -0.55, 40.91], [-3.8, -0.27, 38.92], [-2.97, 1.91, 38.92], [-11.32, -3.99, 36.93], [-5.14, -0.55, 36.93], [-3.8, -0.27, 34.94], [-2.97, 1.91, 34.94], [-11.32, -3.99, 32.96], [-5.14, -0.55, 32.96], [-3.78, -0.26, 31.0], [-2.97, 1.93, 30.97], [-11.37, -3.99, 28.94], [-5.19, -0.58, 29.06], [-3.47, -0.16, 27.5], [-2.82, 1.93, 26.82], [-5.64, -2.65, 48.41], [-9.29, -5.47, 49.17], [-8.15, -5.21, 46.99], [-7.3, -3.04, 46.82], [-6.04, -2.75, 44.85], [-9.44, -5.52, 44.92], [-8.14, -5.23, 42.9], [-7.31, -3.05, 42.9], [-6.07, -2.75, 40.91], [-9.48, -5.51, 40.91], [-8.14, -5.23, 38.92], [-7.31, -3.05, 38.92], [-6.07, -2.75, 36.93], [-9.48, -5.51, 36.93], [-8.14, -5.23, 34.94], [-7.31, -3.05, 34.94], [-6.07, -2.75, 32.96], [-9.48, -5.51, 32.96], [-8.12, -5.2, 31.0], [-7.28, -3.04, 30.96], [-6.07, -2.79, 28.93], [-9.51, -5.51, 29.04], [-14.9, 1.09, 27.44], [-7.13, -3.03, 26.84], [-7.48, 4.79, 48.41], [-11.12, 1.97, 49.17], [-9.98, 2.22, 46.99], [-9.13, 4.4, 46.82], [-7.87, 4.68, 44.85], [-11.27, 1.92, 44.92], [-9.97, 2.21, 42.9], [-9.14, 4.39, 42.9], [-7.9, 4.69, 40.91], [-11.31, 1.93, 40.91], [-9.97, 2.21, 38.92], [-9.14, 4.39, 38.92], [-7.9, 4.69, 36.93], [-11.31, 1.93, 36.93], [-9.97, 2.21, 34.94], [-9.14, 4.39, 34.94], [-7.9, 4.69, 32.96], [-11.31, 1.93, 32.96], [-9.99, 2.22, 30.94], [-9.13, 4.39, 30.97], [-7.89, 4.68, 28.98], [-11.26, 1.94, 28.88], [-9.61, 2.32, 27.1], [-8.94, 4.54, 26.87], [-11.81, -0.17, 48.41], [-5.86, 3.21, 49.17], [-4.73, 3.46, 46.99], [-13.47, -0.56, 46.82], [-12.21, -0.27, 44.85], [-6.02, 3.16, 44.92], [-4.72, 3.45, 42.9], [-13.48, -0.57, 42.9], [-12.24, -0.27, 40.91], [-6.05, 3.17, 40.91], [-4.72, 3.45, 38.92], [-13.48, -0.57, 38.92], [-12.24, -0.27, 36.93], [-6.05, 3.17, 36.93], [-4.72, 3.45, 34.94], [-13.48, -0.57, 34.94], [-12.24, -0.27, 32.96], [-6.05, 3.17, 32.96], [-4.72, 3.48, 30.96], [-13.45, -0.55, 30.95], [-12.23, -0.25, 28.93], [-6.05, 3.15, 28.96], [-4.53, 3.49, 27.12], [-13.37, -0.53, 26.87], [-6.56, 1.07, 48.41], [-10.2, -1.75, 49.17], [-9.06, -1.5, 46.99], [-8.22, 0.68, 46.82], [-6.96, 0.97, 44.85], [-10.36, -1.8, 44.92], [-9.06, -1.51, 42.9], [-8.22, 0.67, 42.9], [-6.98, 0.97, 40.91], [-10.39, -1.79, 40.91], [-9.06, -1.51, 38.92], [-8.22, 0.67, 38.92], [-6.98, 0.97, 36.93], [-10.39, -1.79, 36.93], [-9.06, -1.51, 34.94], [-8.22, 0.67, 34.94], [-6.98, 0.97, 32.96], [-10.39, -1.79, 32.96], [-9.06, -1.51, 30.95], [-8.23, 0.67, 30.98], [-7.03, 0.96, 28.98], [-10.4, -1.8, 28.95], [-8.83, -1.49, 27.15], [-7.99, 0.68, 26.89]], "largest_force_eV_per_A": 0.163}, "notes_on_the_results": {"warnings": ["The joined cell has rearranged, moving an atom of O in KNO₃ by 1.7 Å, and another search could end elsewhere.", "The calculated cell of KNO₃ differs in shape from its measured one by over 5%, so the fit and the strains may not be the real crystal's."]}, "run_times": ["structure search with the learned potential PET-MAD and D3 (260 atoms): 1,004 s on 16 vCPUs (AMD EPYC).", "r²SCAN+rVV10 potentials and edges of a bulk crystal in our DFT code, 2 runs (4 to 5 atoms): 4 to 7 s each on 16 vCPUs (AMD EPYC, Intel Xeon).", "HSE06 band edges of a bulk crystal in our DFT code, 2 runs (4 to 5 atoms): 6 to 14 s each on 16 vCPUs (AMD EPYC).", "r²SCAN+rVV10 relaxation of a slab in our DFT code, 5 runs (120 to 260 atoms): 112 to 2,826 s each on 16 vCPUs (AMD EPYC).", "r²SCAN+rVV10 single point of a slab in our DFT code, 2 runs (260 atoms): 271 to 335 s each on 60 vCPUs (Intel Xeon).", "r²SCAN+rVV10 single point of a slab in our DFT code, 3 runs (120 to 140 atoms): 97 to 174 s each on 16 vCPUs (AMD EPYC, Intel Xeon)."]}